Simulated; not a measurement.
{"formula": "CsLiAuSb", "space_group": "R3m", "property": "orbital make-up of the electronic states", "method": {"name": "r²SCAN+rVV10, with Löwdin's projections of the states", "program": "our DFT code", "known_error": "In our tests on 61 crystals, our DFT code and VASP agreed within 0.05 eV on a centre and 1 point on a share nine times in ten, but another choice of orbitals often changes a share by 10 to 60% of itself, and typically moves a centre by 0.1 eV, or by 0.3 for an early metal's d and 0.7 for a metal's p."}, "notes": ["Our DFT code projects the states on free atoms' orbitals, made orthogonal by Löwdin's method, and our own script averages over energy, so counts and shares are approximate.", "A shell's centre is the mean energy of the middle 80% of its filled states, over all its element's atoms, and its marks are the means around their 10% and 90% points. Its count includes its share of the bonds, so a formally empty shell has one too.", "Energies are from the Fermi level, and states are counted down to −12 eV, or −17 for Cs 5p, Sb 5s and Sb 5p. A shell may have gaps between its marks, so its centre is a mean and needn't be a level. Weight in a distant band can pull a mark far out, and the centre too.", "Densities of states are of both spins, and are converged to about 5%, except beside narrow peaks and in dips. Those at the Fermi level are averaged over about 0.1 eV, so beside a steep edge they take in its tail.", "The empty d shell of Cs isn't projected on, though those of Ca, Sr and Ba are. So the other atoms' figures take in part of that weight, and can read up to about a fifth higher than they would beside one of those three.", "The rest of the states lies in shells that aren't named, such as most elements' outer s, or in no orbital, as between the atoms. Most metals' empty p shells aren't projected on, so their neighbours' counts and shares take in part of that weight.", "These states are calculated without spin–orbit coupling, which would split Au 5d, Cs 5p and Sb 5p.", "The remaining notes are on the crystal's structure and ground state.", "The ground state's two gaps alone don't show whether spin–orbit coupling has inverted the bands."], "caution": "The crystal's structure or ground state is in some doubt; see the notes after the results.", "values": {"filled_shells": {"Cs 5p": {"electrons_per_atom": 6.0, "centre_eV": -10.64, "lower_mark_eV": -11.0, "upper_mark_eV": -10.3}, "Au 5d": {"electrons_per_atom": 9.8, "centre_eV": -5.15, "lower_mark_eV": -6.1, "upper_mark_eV": -4.1}, "Sb 5s": {"electrons_per_atom": 1.7, "centre_eV": -10.03, "lower_mark_eV": -11.1, "upper_mark_eV": -5.4}, "Sb 5p": {"electrons_per_atom": 4.4, "centre_eV": -3.05, "lower_mark_eV": -6.2, "upper_mark_eV": -1.3}}, "states_at_the_fermi_level_per_eV_per_atom": 0.025, "mean_states_per_eV_per_atom_in_ranges_from_the_fermi_level": {"−1.5 to 0 eV": 0.17, "−0.3 to 0 eV": 0.036, "0 to 0.3 eV": 0.062, "0 to 1.5 eV": 0.45}, "shares_at_the_fermi_level_percent": {"Sb 5p": 55, "Au 5d": 13, "Sb 5s": 1, "the rest": 31}, "states_at_the_fermi_level_per_eV_per_atom_of_its_element": {"Au 5d": 0.013, "Sb 5s": 0.001, "Sb 5p": 0.055}}, "structure": {"cell": {"a": 4.754, "c": 19.15}, "sites": [["Cs", "3a", 0, 0, 0], ["Li", "3a", 0, 0, 0.174], ["Au", "3a", 0, 0, 0.8151], ["Sb", "3a", 0, 0, 0.4944]], "relaxed_in": "r²SCAN+rVV10", "starting_structure": "a calculated one from the Alexandria database"}, "ground_state": {"method": "r²SCAN+rVV10", "program": "our DFT code", "energy_above_hull_meV_per_atom": 42, "magnetic_order": "none"}, "notes_on_the_results": {"notes": ["Within 1.5 eV of the Fermi level the density of states, per eV and atom and averaged over about 0.1 eV, is highest (0.85) at +1.05 eV. Within 1.5 eV of the Fermi level it is lowest (0.018) at +0.05 eV.", "The remaining notes are on the crystal's structure and ground state.", "The ground state's bands, in r²SCAN+rVV10, touch or overlap only slightly, and that functional can close a real gap."]}, "run_times": {"this_property": ["Our DFT code, r²SCAN+rVV10 single point with density of states (4 atoms, 9×9×9 k-mesh, 16×16×16 k-mesh for the density of states): 24 s on 16 vCPUs (Intel Xeon)."]}}